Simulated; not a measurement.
{"formula": "InTeI", "space_group": "P2_1/c", "property": "surface energy and band edges", "of": {"face": "(2 0 -1)", "termination": "I, with Te at 0.49 Å and In at 1.01 Å beneath it as cut"}, "method": {"name": "r²SCAN+rVV10 on a slab, with HSE06 for the band edges that are marked so", "program": "dft", "known_error": "In our tests on ten faces, ionisation energies were on average 0.4 eV off in HSE06 and 0.8 in r²SCAN, and up to 1.1 and 1.7 too low (MgO), and seven faces' affinities 0.3 and 0.4 eV off on average, and up to 0.9 and 1.2; the surface energy is untested."}, "notes": ["The band edges are the crystal's own, and leave out the face's states in the gap.", "Layers, chains or molecules can stay where the learned potential left them, with forces under the limit, so the outer atoms' moves are unsure.", "The cut isn't flat, but goes round some atoms.", "The cut breaks 1.7 In–Te (2.86 Å) bonds per nm², for the two new faces together.", "The slab is bare and stoichiometric. A learned potential (PET-OMat) chose its cut and starting positions, from which r²SCAN+rVV10 relaxed it, with its middle held. A reconstruction may have been missed.", "The remaining notes are on the crystal's structure and ground state.", "The gap in r²SCAN+rVV10 is typically 20 to 30% too narrow, by our tests.", "With spin–orbit coupling a gap in r²SCAN+rVV10 is usually too narrow, so it needn't be nearer the real one than the gap without."], "caution": "Some of these results are doubtful; see the notes after them.", "values": {"surface_energy_J_per_m2": 0.18, "ionisation_energy_eV": 6.34, "electron_affinity_eV": 4.38, "ionisation_energy_hse06_eV": 6.61, "electron_affinity_hse06_eV": 4.2, "gap_at_face_eV": 1.65, "filled_surface_states_above_valence_top_eV": 0.3, "tensile_surface_stress_averaged_over_directions_N_per_m": 0.0, "outer_atoms_move_out_from_slab_middle_A": {"I": -0.09}}, "structure": {"cell": {"a": 8.061, "b": 7.739, "c": 8.412, "beta": 116.94}, "sites": [["In", "4e", 0.0327, 0.1957, 0.3874], ["Te", "4e", 0.1921, 0.6384, 0.9348], ["I", "4e", 0.3362, 0.1101, 0.1004]], "relaxed_in": "r²SCAN+rVV10", "starting_structure": "a measured one from the Crystallography Open Database", "slab": {"atoms": 60, "thickness_A": 20.1, "surface_cell": {"a": 7.74, "b": 15.01, "gamma": 90.0}}}, "ground_state": {"method": "r²SCAN+rVV10", "program": "dft", "energy_above_hull_meV_per_atom": 0, "magnetic_order": "none"}, "notes_on_the_results": {"notes": ["Relaxing forms new In–I bonds of 3.02 Å.", "It moves In atoms by up to 1.1 Å, so the values are of a face that has rearranged, and may no longer end as it was cut.", "The values leave out spin–orbit coupling, which takes the crystal's gap from 1.96 to 1.69 eV, and can move both band edges."]}, "run_times": {"this_property": ["The learned potential PET-OMat, first guess at the structure, which DFT may not use (12 atoms): 9 s on 4 vCPUs (AMD EPYC).", "The learned potential PET-OMat, screening and relaxations of candidate slabs, 3 runs (at most 128 atoms): from 46 s (1 face) to 3.0 min (12 faces) on 16 vCPUs, summing to 5.2 min.", "r²SCAN+rVV10 relaxation in a fixed cell, 5 runs (6 k-points, cell with vacuum): from 25 s (36 atoms, 2 steps) to 2.9 min (60 atoms, 6 steps) on 16 vCPUs (Intel Xeon), summing to 6.9 min.", "r²SCAN+rVV10 single point, 6 runs (cell with vacuum): from 13 s (36 atoms, 2 k-points) to 77 s (60 atoms, 6 k-points) on 16 vCPUs (Intel Xeon), summing to 3.9 min.", "r²SCAN+rVV10 single point, 4 runs: from 26 s (12 atoms, 36 k-points) to 56 s (24 atoms, 4 k-points, cell with vacuum) on 4 vCPUs (Intel Xeon), summing to 2.3 min.", "r²SCAN+rVV10 single point with band energies, 2 runs (cell with vacuum): 64 s (36 atoms, 9 k-points, bands at 16 k-points) and 2.1 min (60 atoms, 6 k-points, bands at 17 k-points) on 16 vCPUs (Intel Xeon).", "r²SCAN+rVV10 single point with band energies, 2 runs (12 atoms, bands at 1 k-point): 12 s (20 k-points) and 21 s (3×3×3 k-mesh) on 4 vCPUs (Intel Xeon).", "HSE06 single point (12 atoms, 3×3×3 k-mesh): 25 s on 16 vCPUs (AMD EPYC).", "HSE06 single point, 2 runs (cell with vacuum): 1.8 min (24 atoms, 4 k-points) and 2.1 min (36 atoms, 2 k-points) on 16 vCPUs (Intel Xeon).", "Together these used 6.4 vCPU-hours.", "These runs were for 3 cuts of its faces together."]}}